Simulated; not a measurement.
{"formula": "Li2CoAgH6", "space_group": "P-3m1", "property": "spin–orbit splittings at the band edges", "method": {"name": "r²SCAN with spin–orbit coupling", "program": "dft", "known_error": "In our tests on 11 semiconductors with no atom heavier than tellurium, r²SCAN's split-off energies were typically 5% under the measured ones (in Carrier and Wei, arXiv:cond-mat/0403409), while its gaps are usually too narrow, and its spin splittings have had only one test against measurement (Sakano et al., arXiv:1205.3005)."}, "notes": ["The bands, and so the gap, were made self-consistent with spin–orbit coupling, with no atom moved.", "The crystal has an inversion, which with time reversal keeps every level twofold, so no band's spins are split.", "The remaining notes are on the crystal's structure and ground state.", "The gap in r²SCAN is typically 20 to 30% too narrow, by our tests.", "r²SCAN puts the magnetic metals Cr, Fe and Co too low in energy beside many of their compounds, so this crystal's energy above the hull may be too high."], "values": {"r²SCAN_gap_without_the_coupling_eV": 1.67, "r²SCAN_gap_with_the_coupling_eV": 1.61, "valence_top_at": "A", "conduction_bottom_at": "L", "valence_spin_splitting_meV": 0, "valence_spin_splitting_coefficient_α_eV_Å": 0, "conduction_spin_splitting_meV": 0, "conduction_spin_splitting_coefficient_α_eV_Å": 0}, "structure": {"cell": {"a": 4.585, "c": 5.117}, "sites": [["Li", "2d", "1/3", "2/3", 0.1074], ["Co", "1a", 0, 0, 0], ["Ag", "1b", 0, 0, 0.5], ["H", "6i", 0.1585, 0.8415, 0.8301]], "relaxed_in": "r²SCAN", "starting_structure": "a calculated one from the Alexandria database"}, "ground_state": {"method": "r²SCAN", "program": "dft", "energy_above_hull_meV_per_atom": 60, "magnetic_order": "none"}, "notes_on_the_results": {"notes": ["Without the coupling, neither edge is a threefold level that lies clear of the other bands, so no split-off energy is given."]}, "run_times": {"this_property": ["r²SCAN+SOC single point with band energies (10 atoms, 5×5×5 k-mesh, with a search for the band edges over many further k-points): 7 s on 16 vCPUs (Intel Xeon)."]}}